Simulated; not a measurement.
{"formula": "Y2Sc6O", "space_group": "I4/mmm", "property": "orbital make-up of the electronic states", "method": {"name": "r²SCAN, with Löwdin's projections of the states", "program": "our DFT code", "known_error": "In our tests on 61 crystals, our DFT code and VASP agreed within 0.05 eV on a centre and 1 point on a share nine times in ten, but another choice of orbitals often changes a share by 10 to 60% of itself, and typically moves a centre by 0.1 eV, or by 0.3 for an early metal's d and 0.7 for a metal's p."}, "notes": ["Our DFT code projects the states on free atoms' orbitals, made orthogonal by Löwdin's method, and our own script averages over energy, so counts and shares are approximate.", "A shell's centre is the mean energy of the middle 80% of its filled states, over all its element's atoms, and its marks are the means around their 10% and 90% points. Its count includes its share of the bonds, so a formally empty shell has one too.", "What a shell has below the lowest energy that is counted, as in the 2s bands of N, O and F, is left out, so its count can be short.", "Energies are from the Fermi level, and states are counted down to −12 eV. A shell may have gaps between its marks, so its centre is a mean and needn't be a level. Weight in a distant band can pull a mark far out, and the centre too.", "Densities of states are of both spins, and are converged to about 5%, except beside narrow peaks and in dips. Those at the Fermi level are averaged over about 0.1 eV, so beside a steep edge they take in its tail.", "The rest of the states lies in shells that aren't named, such as most elements' outer s, or in no orbital, as between the atoms. Most metals' empty p shells aren't projected on, so their neighbours' counts and shares take in part of that weight.", "The d shells of Y and Sc are wide enough to take in part of the neighbours' states, so their weight in the filled states and at the Fermi level can be too high.", "The remaining notes are on the crystal's structure and ground state.", "r²SCAN can give a metal moments that are too large, or that the real one lacks, and can choose the wrong order."], "caution": "The crystal's structure or ground state is in some doubt; see the notes after the results.", "values": {"filled_shells": {"Y 4d": {"electrons_per_atom": 2.3, "centre_eV": -0.84, "lower_mark_eV": -1.9, "upper_mark_eV": -0.2}, "Sc 3d": {"electrons_per_atom": 1.7, "centre_eV": -0.79, "lower_mark_eV": -3.5, "upper_mark_eV": -0.1}, "O 2p": {"electrons_per_atom": 5.0, "centre_eV": -6.26, "lower_mark_eV": -6.3, "upper_mark_eV": -5.3}}, "states_at_the_fermi_level_per_eV_per_atom": 1.21, "mean_states_per_eV_per_atom_in_ranges_from_the_fermi_level": {"−1.5 to 0 eV": 1.13, "−0.3 to 0 eV": 1.53, "0 to 0.3 eV": 1.04, "0 to 1.5 eV": 1.13}, "shares_at_the_fermi_level_percent": {"Sc 3d": 68, "Y 4d": 18, "the rest": 13}, "states_at_the_fermi_level_per_eV_per_atom_of_its_element": {"Y 4d": 0.99, "Sc 3d": 1.24, "O 2p": 0.025}}, "structure": {"cell": {"a": 7.313, "c": 8.018}, "sites": [["Y", "4d", 0, 0.5, 0.25], ["Sc", "4e", 0, 0, 0.2865], ["Sc", "8h", 0.2158, 0.2158, 0], ["O", "2a", 0, 0, 0]], "relaxed_in": "r²SCAN", "starting_structure": "a calculated one from the Alexandria database"}, "ground_state": {"method": "r²SCAN", "program": "our DFT code", "energy_above_hull_meV_per_atom": 112, "magnetic_order": "antiferromagnetic", "kind_of_order_is_decided_in_this_method": false}, "notes_on_the_results": {"notes": ["Within 1.5 eV of the Fermi level the density of states, per eV and atom and averaged over about 0.1 eV, is highest (1.72) at −0.15 eV. It stays above half of that from −1.13 to +0.93 eV. Within 1.5 eV of the Fermi level it is lowest (0.66) at +1.00 eV.", "The remaining notes are on the crystal's structure and ground state.", "The crystal's relaxation began in space group Fm-3m with 9 atoms in the primitive cell, and didn't keep that symmetry.", "The magnetic order is undecided, since a start with parallel spins from this structure ends lower.", "Against the structure on which the magnetic orders were first compared, the lowest one's relaxation strains the crystal by up to 16.7% and shifts atoms by up to 0.46 Å.", "Relaxed from the crystal's structure, a start with parallel spins ends as low or lower, so the magnetic order is in doubt."]}, "run_times": {"this_property": ["Our DFT code, r²SCAN single point with density of states (18 atoms, 5×5×5 k-mesh, 648-point k-mesh for the density of states, spin-polarised): 48 s on 16 vCPUs (AMD EPYC)."]}}